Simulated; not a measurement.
{"formula": "Fe3Al", "space_group": "I4/mmm", "property": "electric field gradients and quadrupole couplings", "method": {"name": "r²SCAN", "program": "dft", "known_error": "In our tests on 74 crystals, none a known magnet or with a U, 83 quadrupole couplings lay typically 10% from the measured ones, but small ones can be far off, and in four salts with nearly degenerate d orbitals Fe's Mössbauer splittings were mostly 1.6 to 3 times too large."}, "notes": ["The gradients are for atoms at rest. Vzz is the tensor's principal value of largest size. A coupling is the size of eQVzz/h, for the isotope's tabulated quadrupole moment Q (Stone, IAEA, INDC(NDS)-0833, 2021). A site's number counts its element's sites in the structure's order.", "The gradients are those of the magnetic state, whose order, uneven filling of the orbitals or slight distortion can give a site a gradient or an asymmetry that the structure's symmetry forbids. Where it makes a site's atoms differ, the largest is given. An NQR line leaves out the hyperfine field of that order, which would split it.", "The remaining notes are on the crystal's structure and ground state.", "r²SCAN puts the magnetic metals Cr, Fe and Co too low in energy beside many of their compounds, so one that has been made can seem unstable, most of all where that element is among its competing phases.", "r²SCAN can give a metal moments that are too large, or that the real one lacks, and can choose the wrong order."], "caution": "Some of these results are doubtful; see the notes after them.", "values": {"sites": {"Fe1": {"Vzz_1e21_V_per_m2": -0.58, "asymmetry": 0.0}, "Fe2": {"Vzz_1e21_V_per_m2": 1.72, "asymmetry": 0.0}, "Al": {"Vzz_1e21_V_per_m2": 0.15, "asymmetry": 0.0, "Vzz_axis": "along c", "isotope": "27Al", "quadrupole_coupling_size_MHz": 0.549, "highest_NQR_line_MHz": 0.165}}}, "structure": {"cell": {"a": 3.896, "c": 6.393}, "sites": [["Fe", "2a", 0, 0, 0], ["Fe", "4d", 0, 0.5, 0.25], ["Al", "2b", 0, 0, 0.5]], "relaxed_in": "r²SCAN", "starting_structure": "a calculated one from the Open Quantum Materials Database"}, "ground_state": {"method": "r²SCAN", "program": "dft", "energy_above_hull_meV_per_atom": 30, "magnetic_order": "ferromagnetic"}, "notes_on_the_results": {"notes": ["At Al, a coarser mesh of k-points changes the gradient by 5%.", "By Löwdin's projections, Al's p orbital along the axis of Vzz holds 0.96 electrons, and the two across it 0.96 each on average. These counts move charge from anions to cations, so they compare only between sites with like neighbours, and to about 0.03 electron. In our tests an imbalance of under 0.2 electron followed the gradient poorly.", "At Fe1 and Fe2, a coarser mesh of k-points may change the gradient by up to a quarter, or by 0.04 × 10²¹ V/m² where it is small.", "The remaining notes are on the crystal's structure and ground state.", "The crystal lies 30 meV per atom above another structure of this formula, one from our own calculations in space group R-3m."]}, "run_times": {"this_property": ["r²SCAN single point with electric field gradients, 2 runs (4 atoms, spin-polarised): 31 s (8,192 k-points) and 70 s (21,296 k-points) on 16 vCPUs (AMD EPYC).", "r²SCAN single point (4 atoms, 17×17×17 k-mesh, spin-polarised): 59 s on 4 vCPUs (AMD EPYC).", "Together these used 31 vCPU-minutes."]}}